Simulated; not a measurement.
{"formula": "RbGaMo2O8", "space_group": "P-3m1", "property": "orbital make-up of the electronic states", "method": {"name": "r²SCAN, with Löwdin's projections of the states", "program": "our DFT code", "known_error": "In our tests on 61 crystals, our DFT code and VASP agreed within 0.05 eV on a centre and 1 point on a share nine times in ten, but another choice of orbitals often changes a share by 10 to 60% of itself, and typically moves a centre by 0.1 eV, or by 0.3 for an early metal's d and 0.7 for a metal's p."}, "notes": ["Our DFT code projects the states on free atoms' orbitals, made orthogonal by Löwdin's method, and our own script averages over energy, so counts and shares are approximate.", "A shell's centre is the mean energy of the middle 80% of its filled states, over all its element's atoms, and its marks are the means around their 10% and 90% points. Its count includes its share of the bonds, so a formally empty shell has one too.", "What a shell has below the lowest energy that is counted, as in the 2s bands of N, O and F, is left out, so its count can be short.", "Energies are from the valence-band top, and states are counted down to −12 eV, or −17 for Rb 4p and Ga 4s. A shell may have gaps between its marks, so its centre is a mean and needn't be a level. Weight in a distant band can pull a mark far out, and the centre too.", "The shares of the highest filled and the lowest empty state are means over any states that are degenerate with them. Those within 0.3 eV can differ, since a flatter band nearby can outweigh that state.", "The rest of the states lies in shells that aren't named, such as most elements' outer s, or in no orbital, as between the atoms. Most metals' empty p shells aren't projected on, so their neighbours' counts and shares take in part of that weight.", "These states are calculated without spin–orbit coupling, which would split Rb 4p.", "The remaining notes are on the crystal's structure and ground state.", "In a wide-gap oxide of Ti, V, Nb, Ta, Mo or W, the gap in r²SCAN is typically 0 to 15% below the measured edge of absorption, by our tests."], "values": {"filled_shells": {"Rb 4p": {"electrons_per_atom": 6.0, "centre_eV": -7.93, "lower_mark_eV": -8.0, "upper_mark_eV": -7.8}, "Ga 4s": {"electrons_per_atom": 0.4, "centre_eV": -6.26, "lower_mark_eV": -6.3, "upper_mark_eV": -5.1}, "Ga 4p": {"electrons_per_atom": 0.7, "centre_eV": -4.25, "lower_mark_eV": -4.8, "upper_mark_eV": -1.8}, "Mo 4d": {"electrons_per_atom": 3.4, "centre_eV": -3.45, "lower_mark_eV": -4.9, "upper_mark_eV": -2.5}, "O 2p": {"electrons_per_atom": 4.8, "centre_eV": -1.82, "lower_mark_eV": -4.4, "upper_mark_eV": -0.3}}, "shares_within_0.3_eV_of_the_valence_band_top_percent": {"O 2p": 98, "the rest": 1}, "shares_within_0.3_eV_of_the_conduction_band_bottom_percent": {"Mo 4d": 55, "O 2p": 35, "Ga 4s": 2, "Ga 4p": 1, "the rest": 7}, "shares_of_the_highest_filled_state_percent": {"O 2p": 99, "the rest": 1}, "shares_of_the_lowest_empty_state_percent": {"Mo 4d": 53, "O 2p": 32, "Ga 4s": 6, "the rest": 9}}, "structure": {"cell": {"a": 5.65, "c": 7.484}, "sites": [["Rb", "1a", 0, 0, 0], ["Ga", "1b", 0, 0, 0.5], ["Mo", "2d", "1/3", "2/3", 0.2721], ["O", "2d", "1/3", "2/3", 0.0422], ["O", "6i", 0.1605, 0.8395, 0.345]], "relaxed_in": "r²SCAN", "starting_structure": "a calculated one from the Open Quantum Materials Database"}, "ground_state": {"method": "r²SCAN", "program": "our DFT code", "energy_above_hull_meV_per_atom": 0, "magnetic_order": "none"}, "notes_on_the_results": {"notes": ["The highest energy at which Rb 4p holds most of the states is −7.89 eV, and the next band begins 1.60 eV above that."]}, "run_times": {"this_property": ["Our DFT code, r²SCAN single point with density of states (12 atoms, 100 k-points, 1,152-point k-mesh for the density of states): 15 s on 16 vCPUs (Intel Xeon)."]}}